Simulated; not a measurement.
{"formula": "La2ZnPtO6", "space_group": "P2_1/c", "property": "refractive index and optical absorption", "method": {"name": "r²SCAN by independent particles, moved to HSE06's gap, without excitons, local fields, phonons or spin–orbit coupling", "program": "dft", "known_error": "In our tests on 54 crystals with direct gaps over 1.2 eV, it missed the refractive index measured below the gap by 3% on average, while Abbe numbers were about a quarter too high, and absorption near the edge was often only half the measured."}, "notes": ["If p, d or f levels of Pt form a band edge, spin–orbit coupling mixes them, which can brighten a weak or forbidden transition, though not one that parity forbids. r²SCAN misplaces the f levels of La, so the transitions from or to them are unreliable.", "If this gap lies between the filled and the empty d levels of Pt, excitations within that shell can absorb light far below it.", "The onsets share the error of HSE06's gap. We have no test on such crystals, and in our tests on nine compounds of Pd, Pt or Ir without moments, none an oxide, fluoride or chloride, HSE06 missed the measured gap by 0.3 eV on average, either way.", "Coordinates of k are in the reciprocal axes of the conventional cell.", "The remaining notes are on the crystal's structure and ground state.", "The gap of an oxide of Zn, Cd, In or tetravalent Sn in r²SCAN is often half the real one."], "caution": "Some of these results are doubtful; see the notes after them.", "structure": {"cell": {"a": 5.591, "b": 5.7, "c": 9.703, "beta": 125.19}, "sites": [["La", "4e", 0.2607, 0.0494, 0.7495], ["Zn", "2a", 0, 0, 0], ["Pt", "2d", 0.5, 0, 0.5], ["O", "4e", 0.1648, 0.0213, 0.2525], ["O", "4e", 0.2553, 0.7037, 0.0464], ["O", "4e", 0.3462, 0.2106, 0.0475]], "relaxed_in": "r²SCAN", "starting_structure": "a calculated one from the Open Quantum Materials Database"}, "values": {"refractive_index_at_long_wavelengths": 2.29, "electronic_permittivity": 5.25, "refractive_index_at_589_nm": 2.37, "refractive_index_at_589_nm_by_polarisation": {"at 59° from c": 2.36, "along b": 2.38, "at 24° from a": 2.38}, "birefringence_at_long_wavelengths": 0.025, "birefringence_at_589_nm": 0.028, "abbe_number": 21, "onset_of_direct_absorption_at_1_per_μm_eV": 3.81, "onset_above_band_gap_eV": 0.46, "onset_of_direct_absorption_at_10_per_μm_eV": 4.09, "direct_absorption_at_589_nm_per_μm": 0, "efficiency_of_an_ideal_solar_cell_0.5_μm_thick_by_direct_absorption_percent": 0.5}, "ground_state": {"method": "r²SCAN", "program": "dft", "energy_above_hull_meV_per_atom": 0, "magnetic_order": "none"}, "notes_on_the_results": {"notes": ["Every transition is moved up by 1.23 eV, which makes the least direct gap 3.35 eV, as in HSE06. That is also its band gap.", "The transition across r²SCAN's least direct gap, at the zone-boundary point k = (0.5, 0.5, −0.5), is forbidden or nearly so: its Kane energy 2|p|²/m is under 0.01 eV. The first transition at that point whose mean Kane energy is 1 eV or more lies 1.96 eV higher.", "Direct absorption that is under 1 per μm, but can still matter in a thick piece, begins at the least direct gap of 3.35 eV.", "The polarisations' onsets lie close together: their spread, from where one reaches 1 per μm to where all do, is 0.05 eV.", "Up to 10 eV, the mean ε₂, smoothed, has peaks of 7.3 at 5.3 eV and 5.0 at 7.7 eV.", "Spin–orbit coupling, which is left out, narrows the least direct gap by 0.08 eV, and may move the onsets by as much."]}, "run_times": {"this_property": ["HSE06 single point (20 atoms, 32 k-points): 22 s on 16 vCPUs (AMD EPYC).", "r²SCAN single point with independent-particle optics, 2 runs (20 atoms, 72 k-points): 35 s (1 k-point for the optics, 86 empty bands) and 9.4 min (115 empty bands) on 4 vCPUs (AMD EPYC).", "Together these used 46 vCPU-minutes."]}}